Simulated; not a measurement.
{"formula": "K3CaHAs2O8", "space_group": "C2/m", "property": "spin–orbit splittings at the band edges", "method": {"name": "r²SCAN with spin–orbit coupling", "program": "dft", "known_error": "In our tests on 11 semiconductors with no atom heavier than tellurium, r²SCAN's split-off energies were typically 5% under the measured ones (in Carrier and Wei, arXiv:cond-mat/0403409), while its gaps are usually too narrow, and its spin splittings have had only one test against measurement (Sakano et al., arXiv:1205.3005)."}, "notes": ["The bands, and so the gap, were made self-consistent with spin–orbit coupling, with no atom moved.", "The crystal has an inversion, which with time reversal keeps every level twofold, so no band's spins are split.", "The remaining notes are on the crystal's structure and ground state.", "The gap in r²SCAN is typically 20 to 30% too narrow, by our tests."], "values": {"r²SCAN_gap_without_the_coupling_eV": 4.82, "r²SCAN_gap_with_the_coupling_eV": 4.82, "valence_top_at": "Γ", "conduction_bottom_at": "Γ", "valence_spin_splitting_meV": 0, "valence_spin_splitting_coefficient_α_eV_Å": 0, "conduction_spin_splitting_meV": 0, "conduction_spin_splitting_coefficient_α_eV_Å": 0}, "structure": {"cell": {"a": 10.191, "b": 5.899, "c": 7.564, "beta": 94.18}, "sites": [["K", "2a", 0, 0, 0], ["K", "4i", 0.335, 0, 0.3178], ["Ca", "2c", 0, 0, 0.5], ["H", "2b", 0, 0.5, 0], ["As", "4i", 0.3342, 0, 0.7558], ["O", "4i", 0.1695, 0, 0.7281], ["O", "4i", 0.3813, 0, 0.9781], ["O", "8j", 0.1025, 0.2668, 0.3347]], "relaxed_in": "r²SCAN", "starting_structure": "a calculated one from the Open Quantum Materials Database"}, "ground_state": {"method": "r²SCAN", "program": "dft", "energy_above_hull_meV_per_atom": 0, "magnetic_order": "none"}, "notes_on_the_results": {"notes": ["Without the coupling, neither edge is a threefold level that lies clear of the other bands, so no split-off energy is given."]}, "run_times": {"this_property": ["r²SCAN+SOC single point with band energies (15 atoms, 48 k-points, with a search for the band edges over many further k-points): 8 s on 16 vCPUs (AMD EPYC)."]}}